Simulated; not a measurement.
{"formula": "NbWMo6", "space_group": "P4/mmm", "property": "relaxed structure and formation energy", "method": {"name": "r²SCAN", "program": "dft", "known_error": "On alloys and other crystals with few anions or none in our tests, it missed measured formation enthalpies by 0.05 eV per atom and volumes by 1.5% on average. Its competing phases and elements may have used one too. Put on one zero, their energies agreed within 0.13 meV per atom in nine of ten, but about one magnetic run in fifty ended in another state."}, "notes": ["A learned potential took the relaxation's first steps, and DFT finished it. No distortion of lower symmetry was looked for, except any that an order of spins or orbitals brings, so the crystal may be unstable against one.", "The values with spin–orbit coupling rest on a further run, with no atom moved. All the others leave it out.", "The hull is built from a list of measured and predicted phases of these elements, in the same method. Most of those were relaxed by a learned potential and then loosely by DFT, which in a few left the potential's cell as it was.", "In our tests the cohesive energies of 22 transition metals missed by 0.4 eV per atom on average, and a compound carries its elements' errors in proportion.", "The states at the Fermi level are averaged over about 0.1 eV.", "A label such as Mo1 counts that element's sites, in the structure's order.", "The formation energy is relative to bcc Nb, bcc W and bcc Mo.", "Our list of phases has no other structure of this formula, so none was compared."], "values": {"formation_energy_eV_per_atom": -0.049, "energy_above_hull_meV_per_atom": 5, "cohesive_energy_eV_per_atom": 6.07, "band_gap_eV": 0.0, "states_at_fermi_level_per_eV_per_atom": 0.41, "unenhanced_sommerfeld_coefficient_mJ_per_K2_per_mol_of_atoms": 0.97, "density_g_per_cm3": 11.11, "volume_Å3_per_atom": 15.92, "magnetic_order": "none", "formation_energy_with_spin_orbit_eV_per_atom": -0.046, "band_gap_with_spin_orbit_eV": 0.0, "states_at_fermi_level_with_spin_orbit_per_eV_per_atom": 0.41, "dimensions_of_bonding": 3, "is_polar": false, "nearest_neighbours_Å": {"Mo–Mo": 2.74, "W–Mo": 2.74, "Nb–Mo": 2.75}, "neighbours": {"Nb": "14 Mo (8 at 2.75 and 6 at 3.17 Å)", "W": "14 Mo (8 at 2.74 and 6 at 3.17 Å)", "Mo1": "8 Mo at 2.74 Å, 4 W at 3.17 Å and 2 Nb at 3.17 Å", "Mo2": "8 Mo at 2.75 Å, 4 Nb at 3.17 Å and 2 W at 3.17 Å", "Mo3": "2 W at 2.74 Å, 10 Mo (4 at 2.74 to 2.75 and 6 at 3.14 to 3.20 Å) and 2 Nb at 2.75 Å"}, "lowest_mixture_of_other_formulas": [{"formula": "NbMo15", "space_group": "Pm-3m", "share_of_atoms": 0.571, "formation_energy_eV_per_atom": -0.026, "structure_is_by_analogy": true}, {"formula": "NbWMo2", "space_group": "Fm-3m", "share_of_atoms": 0.321, "formation_energy_eV_per_atom": -0.107, "structure_is_from": "OQMD"}, {"formula": "NbW5Mo6", "space_group": "Immm", "share_of_atoms": 0.107, "formation_energy_eV_per_atom": -0.044, "structure_is_from": "Alexandria"}], "energy_above_that_mixture_meV_per_atom": 5}, "structure": {"cell": {"a": 4.482, "c": 6.341}, "sites": [["Nb", "1a", 0, 0, 0], ["W", "1d", 0.5, 0.5, 0.5], ["Mo", "1b", 0, 0, 0.5], ["Mo", "1c", 0.5, 0.5, 0], ["Mo", "4i", 0, 0.5, 0.2522]], "relaxed_in": "r²SCAN", "before_relaxation": {"source": "a calculated one from the Open Quantum Materials Database", "space_group": "P4/mmm", "cell": {"a": 4.498, "c": 6.364}, "sites": [["Nb", "1a", 0, 0, 0], ["W", "1d", 0.5, 0.5, 0.5], ["Mo", "1b", 0, 0, 0.5], ["Mo", "1c", 0.5, 0.5, 0], ["Mo", "4i", 0, 0.5, 0.2521]]}}, "notes_on_the_results": {"notes": ["The relaxed crystal is itself among the listed phases, one from OQMD.", "No lower state came from starting with parallel spins."]}, "run_times": {"relaxation_and_ground_state": ["The learned potential PET-MAD, first guess at the structure, which DFT may not use (8 atoms): 9 s on 4 vCPUs (Intel Xeon).", "r²SCAN single point, 5 runs (8 atoms): from 10 s (256 k-points, light settings) to 16 s (720 k-points) on 4 vCPUs (AMD EPYC), summing to 65 s.", "r²SCAN relaxation (8 atoms, 294 k-points, 5 steps): 14 s on 4 vCPUs (AMD EPYC).", "r²SCAN relaxation (8 atoms, 720 k-points, 4 steps): 11 s on 16 vCPUs (AMD EPYC).", "r²SCAN single point with band energies (8 atoms, 360 k-points, bands at 186 k-points): 18 s on 4 vCPUs (AMD EPYC).", "r²SCAN single point with density of states (8 atoms, 245 k-points, 1,960-point k-mesh for the density of states): 14 s on 4 vCPUs (AMD EPYC).", "r²SCAN+SOC single point with density of states (8 atoms, 245 k-points, 1,960-point k-mesh for the density of states): 21 s on 16 vCPUs (AMD EPYC).", "Together these used 17 vCPU-minutes."]}}